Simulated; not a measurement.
{"formula": "Zr2Ir3Ge", "space_group": "R-3m", "property": "optical response and colour of a metal", "method": {"name": "r²SCAN", "program": "dft", "known_error": "In our tests on 21 metals, its reflectance near 633 nm missed the measured one by 4 percentage points in the median, but by 19 to 28 in copper, TiN and AuAl₂, and in an earlier test by 38 in VN."}, "notes": ["The spectrum is that of independent particles, without local fields or spin–orbit coupling. The free electrons' damping isn't calculated, but taken as 0.1 eV. The transitions between bands are smeared by 0.1 eV, and their lifetimes, which would smooth peaks and dips, are left out.", "A reflectance is a flat surface's at normal incidence, and the colour is that of its mirror reflection in daylight. They and ε are means over polarisations. The film is free-standing and has that mean ε, and the sunlight is AM1.5G. The sphere is far smaller than the wavelength, and a value for a range is a mean over photon energy. The dip is the lowest clear local minimum from 390 to 750 nm, and its place is only rough.", "The lowest plasmon is taken as the first energy at which ε₁ rises through zero with an ε₂ under 2, or under 5 if that zero is sharp. The strongest peak of energy loss can lie far higher. Over 8 eV ε₁ often grazes zero, so the plasmon can be many eV wide, and another zero could have counted. Its energy hasn't been tested against measurement."], "structure": {"cell": {"a": 5.372, "c": 11.939}, "sites": [["Zr", "6c", 0, 0, 0.3739], ["Ir", "9d", 0.5, 0, 0.5], ["Ge", "3a", 0, 0, 0]], "relaxed_in": "r²SCAN", "starting_structure": "a calculated one from the Alexandria database"}, "values": {"unscreened_plasma_energy_of_free_electrons_eV": 4.58, "least_unscreened_plasma_energy_over_polarisations_eV": 3.77, "polarisation_of_plasmon_and_onset": "along c", "lowest_plasmon_eV": 15.84, "interband_onset_eV": null, "reflectance_percent": {"450 nm": 48, "550 nm": 53, "633 nm": 54, "650 nm": 55}, "permittivity_at_633_nm": {"ε1": 0.92, "ε2": 22}, "dip_in_reflectance": {"wavelength_nm": 420, "reflectance_percent": 47}, "interband_ε2": {"0.5 eV": 56, "0.75 eV": 46, "1 eV": 41, "1.25 eV": 34, "1.5 eV": 29, "2 eV": 21, "3 eV": 16, "5 eV": 9.9}, "colour_CIELAB": {"L*": 78, "a*": -1, "b*": 5, "C*": 5}, "sunlight_absorbed_by_an_opaque_piece_percent": 40, "daylight_through_a_10_nm_film_percent": 22, "width_of_hyperbolic_range_eV": 0.0, "absorption_of_a_small_sphere_in_water_um2_per_um3": {"400 to 700 nm": 14, "700 to 1350 nm": 4.5}, "mean_interband_ε2_from_800_to_2500_nm": 41}, "ground_state": {"method": "r²SCAN", "program": "dft", "energy_above_hull_meV_per_atom": 92, "magnetic_order": "none"}, "notes_on_the_results": {"notes": ["The free electrons' plasma energy is 4.58 eV (3.8 across c and 5.9 along c). The plasmon is given for light polarised along c, where the crystal conducts best. That polarisation's ε₁ first rises through zero at 1.96 eV, but with an ε₂ of 16 that is too damped to count as a plasmon. The lowest zero that is sharp, or has little loss, is the plasmon at 15.84 eV.", "For light polarised along c, the ε₂ of the transitions between bands is already over 1 at 0.3 eV, the lowest energy that is looked at, so no onset is given. A clear window, in which it stays under 1 just above the plasmon, is looked for only where the plasmon lies under 5 eV.", "At 633 nm, depending on the polarisation, it reflects 56% across c and 51% along c, a contrast of 5 points.", "The absorption of a small sphere of it in water has no strong, clear peak between 0.5 and 5 eV, but rises to 53 μm² per μm³ by 5 eV. The sphere's plasmon needs ε₁ near −3.5 and a small ε₂.", "From 0.58 eV to 1.43 eV, ε₁ is negative for one polarisation and positive for another, and that is the widest of several such stretches. But to count as hyperbolic it has to be larger in size than ε₂ in both, and no such range is 0.05 eV wide. Within that stretch it comes nearest at 0.96 eV, where ε is 12 + 43i across c and −41 + 46i along c."]}, "run_times": {"this_property": ["r²SCAN single point with independent-particle optics (6 atoms, 676 k-points, 338-point k-mesh for the optics, 102 bands, k·p interpolation between the k-points): 71 s on 4 vCPUs (Intel Xeon)."]}}